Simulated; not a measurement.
{"material": "amorphous Hf₈₅Ba₁₅ oxide", "nominal_atomic_percent": {"Ba": 5.26, "Hf": 29.82, "O": 64.91}, "how_its_cells_were_made": "The learned potential PET-MAD-S 1.6 cooled 6 melts of about 101 atoms (starting temperature 4400 to 4500 K) at 97 to 99 K/ps, with its pressure corrected to DFT's, to 45% of their starting temperature, and then to 300 K in a few ps. VASP, in r²SCAN+rVV10 without spin, then relaxed each glass's atoms and volume at 0 K. Springs kept the hot anions from pairing. So fast a quench leaves more disorder than a real glass has, and the composition may really crystallise or unmix.", "cell": "Number 1 of 6. One cell's values scatter about the glass's.", "atoms_in_the_cell": {"Ba": 5, "Hf": 30, "O": 65}, "structure": {"method": "A learned potential's quench, last relaxed in r²SCAN+rVV10 by our DFT code.", "cubic_cell_side_angstrom": 11.228, "positions_angstrom": {"Ba": [[5.58, 1.45, 3.98], [7.03, 3.19, 0.6], [3.63, 3.68, 10.81], [3.04, 8.07, 0.66], [9.72, 8.41, 0.85]], "Hf": [[0.16, 5.33, 9.51], [5.95, 2.71, 8.14], [6.51, 7.02, 2.18], [10.2, 2.57, 5.63], [5.75, 6.96, 6.45], [6.6, 10.14, 1.34], [3.72, 0.55, 1.33], [11.15, 10.61, 6.21], [0.78, 5.29, 6.48], [1.79, 2.48, 3.85], [8.99, 7.96, 6.95], [9.33, 6.32, 3.72], [8.52, 9.84, 4.3], [3.93, 3.88, 6.06], [0.45, 2.73, 0.81], [1.1, 7.66, 4.04], [9.24, 1.34, 2.53], [0.76, 10.76, 2.91], [7.16, 4.43, 4.83], [8.51, 10.57, 9.41], [4.76, 11.21, 9.53], [1.39, 11.12, 10.33], [3.96, 9.24, 4.08], [3.16, 0.5, 6.92], [8.45, 4.86, 8.19], [5.93, 10.15, 6.71], [2.74, 8.33, 7.52], [11.17, 8.4, 9.0], [10.19, 2.31, 8.82], [3.96, 5.53, 3.3]], "O": [[6.87, 4.22, 9.15], [0.13, 1.45, 2.43], [9.17, 10.07, 6.33], [0.11, 1.61, 10.23], [5.3, 1.93, 9.82], [10.79, 7.38, 2.79], [9.79, 10.62, 2.84], [8.94, 1.7, 4.43], [0.55, 3.64, 5.08], [3.59, 3.6, 3.97], [8.95, 7.95, 4.9], [2.82, 0.75, 8.91], [1.33, 6.55, 8.14], [0.25, 3.92, 7.87], [5.28, 8.57, 5.48], [9.91, 6.33, 8.0], [4.71, 7.52, 3.21], [2.13, 1.49, 0.38], [5.19, 0.87, 7.41], [7.42, 0.64, 2.21], [7.53, 5.94, 6.76], [6.96, 10.75, 5.1], [1.14, 4.27, 10.8], [2.21, 9.16, 2.97], [4.81, 10.36, 2.55], [2.84, 2.16, 5.87], [11.11, 6.43, 5.15], [6.0, 3.19, 6.08], [11.19, 7.04, 10.51], [5.1, 5.44, 5.15], [9.2, 4.49, 4.68], [6.01, 8.28, 0.72], [8.87, 3.27, 7.13], [5.52, 0.01, 0.16], [10.79, 10.36, 9.52], [10.64, 1.24, 7.17], [0.17, 9.54, 4.5], [1.76, 10.33, 6.91], [7.22, 6.3, 4.08], [7.03, 8.43, 7.14], [2.56, 0.68, 3.1], [9.61, 2.75, 1.15], [2.26, 6.39, 2.97], [8.19, 10.3, 0.04], [2.58, 8.18, 5.47], [4.26, 3.69, 8.03], [0.81, 10.28, 0.92], [4.64, 2.2, 1.47], [1.58, 3.57, 2.22], [4.29, 7.07, 7.73], [1.85, 9.01, 9.31], [4.18, 10.79, 5.4], [8.4, 6.33, 1.85], [9.05, 8.64, 8.92], [6.61, 10.49, 8.75], [3.3, 10.46, 10.94], [9.68, 4.18, 9.72], [7.47, 8.9, 2.83], [11.07, 8.59, 7.04], [4.15, 9.8, 7.91], [5.1, 5.49, 1.66], [0.41, 0.93, 4.85], [8.52, 1.36, 9.22], [2.6, 5.32, 5.96], [6.88, 3.53, 3.22]]}}, "density": {"method": "The volume that VASP's r²SCAN+rVV10 gave after the learned potential's quench.", "known_error": "It was 4% from the measured density (root mean square) in 45 oxide glasses and dense films.", "g_per_cm3": 8.31}, "thermal_conductivity": {"method": "Calculated by the harmonic theory of Allen and Feldman, in r²SCAN+rVV10 without spin, by our plane-wave PAW DFT code. That relaxed the cell's atoms again at its volume, to 0.003 eV/Å, and found its force constants by perturbation theory, at 500 eV and Γ. They were interpolated to 4×4×4 wavevectors, with the long-ranged forces of the Born charges. A mode's diffusivity sums its couplings to the others by the heat flux, and we gave that sum's delta function a Gaussian's standard deviation of 1 meV, which is four spacings of the lower half of the modes. The modes have Bose–Einstein statistics, and the structure is frozen at every temperature. Anharmonicity, the long free paths of sound waves, any electrons' heat and a film's interfaces are left out.", "known_error": "It usually reads low, and it failed its check on films. For about 55 bulk oxide glasses at room temperature, it gave a median 0.8 of the measured value, and 0.65 to 1.1 for eight in ten. About a quarter of those were measured as diffusivities, which we multiplied by our own heat capacities. For 19 oxide and nitride films the median was 0.8 too, but that range was 0.5 to 1.6, and it predicted the changes between one laboratory's films no better than assuming none. In–Zn and In–Ga–Zn oxides read 0.45 to 0.75, and no oxide of Hf or Zr could be checked. Other temperatures are nearly unchecked, and the cold values can be much lower still, as Si₃N₄'s was at 100 K.", "at_300_k_w_per_m_k": 0.66, "along_x_y_and_z_at_300_k_w_per_m_k": [0.695, 0.672, 0.614], "by_temperature_w_per_m_k": {"100 K": 0.345, "150 K": 0.461, "200 K": 0.549, "250 K": 0.614, "300 K": 0.66, "400 K": 0.718, "500 K": 0.751, "600 K": 0.77}}, "dielectric_response": {"method": "Perturbation theory in r²SCAN+rVV10 by our DFT code, on a shifted 2×2×2 mesh, with the ions' part from the harmonic modes at Γ. One soft mode can dominate that part in a cell.", "known_error": "These weren't themselves checked against measurements. In 356 oxide cells both constants were a median 2% above those of a method in VASP, whose static constant erred by about 25% against measured oxides. That one was 1.6 to 1.8 times too high for five of nine films with much La or Zr, and only 0.4 to 0.6 of the four highest measured constants, those of Nb₂O₅, SrTa₂O₆, LaLuO₃ and a bismuth borate.", "electronic_dielectric_constant": 3.96, "static_dielectric_constant": 24.8, "mean_born_charges_e": {"Ba": 2.84, "Hf": 4.75, "O": -2.41}}, "run_times": ["r²SCAN+rVV10 relaxation, perturbation theory with a field and Allen–Feldman sums in our DFT code (100 atoms): 1,003 s on 16 vCPUs (AMD EPYC)."]}